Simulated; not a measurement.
{"formula": "La2Zn4Ga3Ge", "space_group": "P-4m2", "property": "relaxed structure and formation energy", "method": {"name": "r²SCAN", "program": "dft", "known_error": "On alloys and other crystals with few anions or none in our tests, it missed measured formation enthalpies by 0.05 eV per atom and volumes by 1.5% on average. Its competing phases and elements may have used any of our builds. Put on one zero, their energies agreed within 0.13 meV per atom in nine of ten, but about one magnetic run in fifty ended in another state."}, "notes": ["A learned potential took the relaxation's first steps, and DFT finished it. No distortion of lower symmetry was looked for, except any that an order of spins or orbitals brings, so the crystal may be unstable against one.", "The hull is built from a list of measured and predicted phases of these elements, in the same method. Most of those were relaxed by a learned potential and then loosely by DFT, which in a few left the potential's cell as it was.", "The states at the Fermi level are averaged over about 0.1 eV.", "A label such as Zn1 counts that element's sites, in the structure's order.", "Our list of phases has no other structure of this formula, so none was compared."], "structure": {"cell": {"a": 4.334, "c": 10.423}, "sites": [["La", "2g", 0, 0.5, 0.2487], ["Zn", "1a", 0, 0, 0], ["Zn", "1b", 0.5, 0.5, 0], ["Zn", "2g", 0, 0.5, 0.6329], ["Ga", "1c", 0.5, 0.5, 0.5], ["Ga", "2g", 0, 0.5, 0.8689], ["Ge", "1d", 0, 0, 0.5]], "relaxed_in": "r²SCAN", "before_relaxation": {"source": "a calculated one from the Alexandria database", "space_group": "P-4m2", "cell": {"a": 4.369, "c": 10.486}, "sites": [["La", "2g", 0, 0.5, 0.2487], ["Zn", "1a", 0, 0, 0], ["Zn", "1b", 0.5, 0.5, 0], ["Zn", "2g", 0, 0.5, 0.6336], ["Ga", "1c", 0.5, 0.5, 0.5], ["Ga", "2g", 0, 0.5, 0.8686], ["Ge", "1d", 0, 0, 0.5]]}}, "values": {"formation_energy_eV_per_atom": -0.556, "energy_above_hull_meV_per_atom": 29, "cohesive_energy_eV_per_atom": 3.17, "band_gap_eV": 0.0, "states_at_fermi_level_per_eV_per_atom": 0.31, "unenhanced_sommerfeld_coefficient_mJ_per_K2_per_mol_of_atoms": 0.72, "density_g_per_cm3": 6.97, "volume_Å3_per_atom": 19.58, "magnetic_order": "none", "dimensions_of_bonding": 3, "is_polar": false, "nearest_neighbours_Å": {"Zn–Ga": 2.46, "Zn–Ge": 2.57, "La–Ga": 3.3}, "neighbours": {"La": "6 Ga (4 at 3.30 and 2 at 3.40 Å), 8 Zn (4 at 3.30 and 4 at 3.38 Å) and 2 Ge at 3.40 Å", "Zn1 and Zn2": "4 Ga at 2.56 Å, 4 Zn at 3.06 Å and 4 La at 3.38 Å [distorted cuboctahedron]", "Zn3": "3 Ga (1 at 2.46 and 2 at 2.57 Å), 2 Ge at 2.57 Å and 4 La at 3.30 Å", "Ga1": "4 Zn at 2.57 Å, 4 Ge at 3.06 Å and 4 La at 3.40 Å [distorted cuboctahedron]", "Ga2": "5 Zn (1 at 2.46 and 4 at 2.56 Å) and 4 La at 3.30 Å", "Ge": "4 Zn at 2.57 Å, 4 Ga at 3.06 Å and 4 La at 3.40 Å [distorted cuboctahedron]"}, "lowest_mixture_of_other_formulas": [{"formula": "LaZn2Ga2", "space_group": "I4/mmm", "share_of_atoms": 0.5, "formation_energy_eV_per_atom": -0.59, "structure_is_from": "Alexandria"}, {"formula": "LaZn2GaGe", "space_group": "P4/nmm", "share_of_atoms": 0.5, "formation_energy_eV_per_atom": -0.58, "structure_is_by_analogy": true}], "energy_above_that_mixture_meV_per_atom": 29}, "notes_on_the_results": {"notes": ["The formation energy is relative to double hcp La, hcp Zn, α-Ga and diamond Ge.", "No lower state came from starting with parallel or opposed spins."]}, "run_times": {"relaxation_and_ground_state": ["The learned potential PET-MAD, first guess at the structure, which DFT may not use (10 atoms): 11 s on 4 vCPUs (AMD EPYC).", "r²SCAN single point, 8 runs (10 atoms): from 13 s (192 k-points, light settings) to 31 s (192 k-points, spin-polarised, light settings) on 4 vCPUs (AMD EPYC), summing to 2.9 min.", "r²SCAN single point, 4 runs (20 atoms, spin-polarised, light settings): from 13 s (98 k-points) to 17 s (96 k-points) on 16 vCPUs (AMD EPYC), summing to 57 s.", "r²SCAN relaxation (10 atoms, 196 k-points, 5 steps): 30 s on 4 vCPUs (AMD EPYC).", "r²SCAN relaxation (10 atoms, 432 k-points, 4 steps): 15 s on 16 vCPUs (AMD EPYC).", "r²SCAN single point with band energies (10 atoms, 256 k-points, bands at 115 k-points): 13 s on 16 vCPUs (AMD EPYC).", "Together these used 37 vCPU-minutes."]}}